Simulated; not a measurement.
{"formula": "LiPb2YTe4", "space_group": "P2/m", "property": "relaxed structure and formation energy", "method": {"name": "r²SCAN+rVV10", "program": "dft"}, "notes": ["A learned potential took the relaxation's first steps, and DFT finished it. No distortion of lower symmetry was looked for, except any that an order of spins or orbitals brings, so the crystal may be unstable against one.", "The values with spin–orbit coupling rest on a further run, with no atom moved. All the others leave it out. In our tests on four compounds of Pb, formation energies lay 0.12 eV per atom below measured enthalpies on average without the coupling, and 0.03 below with it.", "The hull is built from a list of measured and predicted phases of these elements, in the same method. Most of those were relaxed by a learned potential and then loosely by DFT, which in a few left the potential's cell as it was.", "In our tests the cohesive energies of 22 transition metals missed by 0.4 eV per atom on average, and a compound carries its elements' errors in proportion.", "Without spin–orbit coupling, which lowers free atoms of Tl, Pb, Bi and Po, the cohesive energy is too high.", "A label such as Pb1 counts that element's sites, in the structure's order.", "The formation energy is relative to bcc Li, fcc Pb, hcp Y (ferromagnetic in r²SCAN+rVV10, unlike the real metal; the moments lower that metal by about 40 meV per Y atom) and trigonal Te.", "Our list of phases has no other structure of this formula, so none was compared.", "Its two gaps alone don't show whether spin–orbit coupling has inverted the bands.", "Without spin–orbit coupling, the gap in r²SCAN+rVV10 of a compound of Pb, Bi or Po can be far wider than the real one, as it is in PbTe and Bi₂Te₃.", "With spin–orbit coupling a gap in r²SCAN+rVV10 is usually too narrow, unless the bands are inverted, so it needn't be nearer the real one than the gap without."], "values": {"formation_energy_eV_per_atom": -0.964, "energy_above_hull_meV_per_atom": 46, "cohesive_energy_eV_per_atom": 3.74, "band_gap_eV": 1.03, "gap_is_direct": false, "least_direct_gap_eV": 1.15, "density_g_per_cm3": 6.74, "volume_Å3_per_atom": 31.43, "magnetic_order": "none", "formation_energy_with_spin_orbit_eV_per_atom": -0.911, "band_gap_with_spin_orbit_eV": 0.53, "least_direct_gap_with_spin_orbit_eV": 0.53, "dimensions_of_bonding": 3, "is_polar": false, "nearest_neighbours_Å": {"Li–Te": 3.05, "Y–Te": 3.06, "Pb–Te": 3.22}, "neighbours": {"Li": "6 Te (2 at 3.05 and 4 at 3.09 Å) [LiTe₆ octahedron]", "Pb1": "6 Te (2 at 3.22 and 4 at 3.23 Å) [PbTe₆ octahedron, angles 86 to 94°]", "Pb2": "6 Te (2 at 3.24 and 4 at 3.25 Å) [PbTe₆ octahedron, angles 87 to 93°]", "Y": "6 Te (2 at 3.06 and 4 at 3.10 Å) [YTe₆ octahedron]", "Te1": "1 Li at 3.05 Å, 2 Y at 3.10 Å and 3 Pb (2 at 3.23 and 1 at 3.24 Å)", "Te2": "1 Y at 3.06 Å, 2 Li at 3.09 Å and 3 Pb (1 at 3.22 and 2 at 3.25 Å)"}, "lowest_mixture_of_other_formulas": [{"formula": "PbTe", "space_group": "Fm-3m", "share_of_atoms": 0.5, "formation_energy_eV_per_atom": -0.489, "structure_is_from": "the Materials Project"}, {"formula": "LiYTe2", "space_group": "R-3m", "share_of_atoms": 0.5, "formation_energy_eV_per_atom": -1.532, "structure_is_by_analogy": true}], "energy_above_that_mixture_meV_per_atom": 46}, "structure": {"cell": {"a": 7.653, "b": 4.457, "c": 7.788, "beta": 108.83}, "sites": [["Li", "1a", 0, 0, 0], ["Pb", "1f", 0, 0.5, 0.5], ["Pb", "1g", 0.5, 0, 0.5], ["Y", "1e", 0.5, 0.5, 0], ["Te", "2m", 0.253, 0, 0.7679], ["Te", "2n", 0.2439, 0.5, 0.2309]], "relaxed_in": "r²SCAN+rVV10", "before_relaxation": {"source": "a calculated one from the Alexandria database", "space_group": "P2/m", "cell": {"a": 7.723, "b": 4.489, "c": 7.841, "beta": 108.83}, "sites": [["Li", "1a", 0, 0, 0], ["Pb", "1f", 0, 0.5, 0.5], ["Pb", "1g", 0.5, 0, 0.5], ["Y", "1e", 0.5, 0.5, 0], ["Te", "2m", 0.2536, 0, 0.7696], ["Te", "2n", 0.2435, 0.5, 0.2292]]}}, "notes_on_the_results": {"notes": ["Through its 6 Te, Li shares edges with 2 Li, 6 Pb and 4 Y, and corners with 6 Pb. Through its 6 Te, Pb1 shares edges with 4 Li, 6 Pb and 2 Y, and corners with 6 Y. Through its 6 Te, Pb2 shares edges with 2 Li, 6 Pb and 4 Y, and corners with 6 Li. Through its 6 Te, Y shares edges with 4 Li, 6 Pb and 2 Y, and corners with 6 Pb.", "No moments survive from a start with parallel spins.", "The band gap is indirect, from the zone-boundary point k = (0, 0, 0.5) to Γ. The least direct gap lies at the zone-boundary point k = (0, 0, 0.5). Here k is in the reciprocal axes of the conventional cell."], "on_the_method": {"known_error": "On compounds with a large volume per atom in our tests, it missed measured formation enthalpies by 0.06 eV per atom and volumes by 1.7% on average. Its competing phases and elements may have used any of our builds. Put on one zero, their energies agreed within 0.13 meV per atom in nine of ten, but about one magnetic run in fifty ended in another state."}}, "run_times": {"relaxation_and_ground_state": ["The learned potential PET-MAD, first guess at the structure, which DFT may not use (8 atoms): 15 s on 4 vCPUs (AMD EPYC).", "r²SCAN+rVV10 single point, 3 runs (8 atoms): from 4 s (32 k-points) to 8 s (144 k-points) on 4 vCPUs (AMD EPYC), summing to 19 s.", "r²SCAN+rVV10 relaxation (8 atoms, 36 k-points, 5 steps): 25 s on 4 vCPUs (Intel Xeon).", "r²SCAN+rVV10 single point with band energies (8 atoms, 36 k-points, bands at 95 k-points): 13 s on 16 vCPUs (Intel Xeon).", "r²SCAN+rVV10 single point with band energies (8 atoms, 36 k-points, bands at 10 k-points): 6 s on 4 vCPUs (AMD EPYC).", "r²SCAN+rVV10+SOC single point with band energies, 2 runs (8 atoms, 32 k-points): 7 s (with a search for the band edges over many further k-points) and 9 s (bands at 12 k-points) on 16 vCPUs (Intel Xeon).", "Together these used 12 vCPU-minutes."]}}